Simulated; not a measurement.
{"material": "amorphous SiO₂/largely crystalline HfO₂ with an oxide layer of 75% Ga and 25% W", "family": "dipole layers between amorphous silica and largely crystalline hafnia", "design": {"dopant": "W", "codopant": "Ga", "share": 75}, "added_cations_1e14_per_cm2": {"Ga": 5.44, "W": 1.81}, "method": "Learned potentials made this structure. NEP89 quenched the two films, and PET-MAD relaxed them, and then, with every mass set to 25 u, melted the middle of the stack at 5000 K, held it at 3200 K for 4.5 ps, cooled it to 1400 K in 9 ps and then to 100 K, and relaxed it. r²SCAN at 500 eV (PAW, Γ point, dipole correction) then relaxed it for up to 12 steps, towards 0.12 eV/Å. Atoms tagged 0 stayed where the potentials put them, and those tagged 2 moved as one body. The undoped stacks' and crystalline oxides' values were calculated beforehand in the DFT code, with the same PAW files. A threshold shift is the vacuum step of a blank, which is the same stack with a layer of HfO₂, less this stack's.", "check_against_measurements": "This method missed its check: for six elements, differences between mean shifts were 0.32 V off, where 0.25 was allowed and predicting no change gives 0.44. That supports a large change's direction, and not its size. The other quantities are unchecked. No measured shift was compared for Ga. No measured shift was compared for W.", "limits": "There is no silicon channel, gate metal or fixed charge, and the layer was put at the interface by hand. The potentials have no explicit long-range electrostatics. PET-MAD's energies favour large dipoles more than r²SCAN's do, so it probably exaggerates differences between layers. The slab's free faces can set its gap. The melt's height is fixed by an assumed volume for each oxide, which the added thickness mostly repeats.", "note": "This is one small glass. Its step scatters from glass to glass by 0.6 to 1.2 V, depending on the layer, so only the mean of many is a prediction. A state's shares are as the DFT code divides it among the atoms, and another division would give other shares.", "zero_of_the_shifts": "The blank only adds HfO₂ to HfO₂, which should shift nothing, yet its vacuum step lies 0.26 ± 0.05 V from that of the stack with no layer, for an unknown cause. So the zero of these shifts is unsure by about that much, and those from the blank were mostly more negative than the measured ones.", "threshold_shift_of_all_cells_V": {"mean": 0.185, "standard_error": 0.071, "cells": 127, "mean_from_the_stack_with_no_layer": 0.453}, "r2SCAN": {"vacuum_step_hafnia_less_silica_eV": -1.225, "slab_gap_eV": 3.137, "highest_filled_state_shares": {"Si": 0.0, "O": 0.95, "Hf": 0.05, "Ga": 0.0, "W": 0.0}, "lowest_empty_state_shares": {"Si": 0.01, "O": 0.36, "Hf": 0.08, "Ga": 0.0, "W": 0.55}, "threshold_shift_V": 0.374, "largest_force_left_eV_per_angstrom": 0.53, "dopants": {"Ga": {"effective_coordination_number": 3.88, "oxygen_bond_angstrom": 1.849, "share_of_its_oxygens_on_Si": 0.32, "share_of_its_oxygens_on_Hf": 0.59}, "W": {"effective_coordination_number": 4.18, "oxygen_bond_angstrom": 1.805, "share_of_its_oxygens_on_Si": 0.11, "share_of_its_oxygens_on_Hf": 0.44}}, "Si_O_Si_bridges": 42, "oxygens_on_one_Si": 12, "O_O_bonds": 0}, "structure_from_the_learned_potentials": {"cell_angstrom": [10.5, 10.5, 29.0], "elements": "Si O Si O O O O O O Si O O O O Si Si O Si O Si O O O O Si O Si Si O O Si O O Si Si Si O O O Si O Si O O O Si Si Si Si O O O O O O O O O O O Si Si O O Si O O Si O O O O O O O Hf Hf O O Hf O O O Hf O O Hf O Hf O O Hf O Hf O O Hf Hf O O Hf O O Hf O O O O Hf Hf Hf O O O O O Hf O Hf O O O O O O O O Hf Hf O O O Hf Hf Hf O O O O O O Hf Hf O O O Ga O O O Ga W W O Ga O O O Ga O O O O O Ga O Ga", "tags": "00010100001101010001111001111001111101100101001000011001000111011110001111212111112121212121211111221211212122221112212222211211122122121222122211111111111111111111111", "positions_angstrom": [[9.522, 5.212, 6.409], [1.116, 10.161, 7.619], [8.882, 2.516, 6.402], [2.504, 9.69, 11.724], [2.77, 6.05, 5.576], [8.259, 2.687, 12.672], [8.828, 3.955, 5.625], [6.67, 3.954, 8.975], [2.35, 8.626, 5.694], [1.227, 9.735, 6.03], [7.612, 9.481, 15.34], [3.941, 2.734, 15.228], [7.623, 1.512, 6.135], [4.088, 8.317, 10.003], [9.323, 7.994, 6.348], [3.448, 4.404, 9.146], [2.025, 3.406, 5.314], [4.542, 7.228, 8.859], [2.175, 1.933, 7.365], [2.683, 9.176, 10.172], [8.828, 1.143, 10.48], [0.936, 1.823, 9.642], [2.426, 1.915, 11.834], [5.944, 7.46, 8.041], [6.15, 8.318, 6.661], [4.686, 0.566, 11.609], [8.549, 5.06, 14.585], [10.317, 7.855, 9.483], [2.819, 0.069, 9.324], [8.635, 5.38, 7.776], [1.447, 2.0, 5.907], [6.877, 9.875, 10.542], [6.572, 2.303, 10.797], [9.045, 10.219, 15.409], [8.177, 2.511, 11.071], [1.478, 2.829, 10.843], [1.71, 0.561, 5.186], [4.304, 3.071, 9.482], [5.574, 8.902, 12.805], [3.375, 7.465, 6.145], [9.518, 6.581, 5.566], [7.794, 1.576, 13.757], [7.717, 8.217, 6.241], [4.345, 5.733, 9.469], [3.365, 7.484, 7.77], [2.111, 4.739, 6.29], [3.204, 0.556, 12.29], [8.258, 4.146, 8.752], [6.875, 0.624, 7.301], [3.033, 4.495, 7.586], [9.944, 7.774, 7.855], [10.162, 9.075, 15.521], [0.32, 3.51, 11.702], [5.924, 9.937, 6.753], [8.842, 2.826, 8.0], [9.355, 9.073, 10.026], [4.935, 7.755, 5.689], [0.576, 4.932, 6.788], [10.242, 9.147, 5.66], [1.373, 8.31, 9.75], [8.29, 10.253, 9.788], [5.835, 2.662, 9.405], [5.98, 1.523, 8.293], [10.078, 6.48, 10.317], [6.007, 10.164, 11.885], [8.722, 3.905, 10.325], [9.189, 0.809, 14.195], [1.67, 0.915, 8.517], [10.326, 1.927, 6.03], [8.086, 10.448, 8.146], [2.193, 4.142, 10.131], [8.816, 6.148, 15.782], [6.614, 1.193, 18.239], [1.282, 5.789, 12.876], [1.451, 4.678, 23.809], [5.773, 9.259, 14.761], [8.456, 6.122, 22.279], [9.052, 0.8, 16.66], [1.477, 3.682, 20.162], [8.541, 5.32, 18.371], [6.889, 4.85, 14.575], [1.605, 1.166, 20.148], [6.699, 2.287, 21.803], [10.14, 7.955, 19.736], [1.444, 2.234, 23.746], [5.282, 4.588, 16.534], [3.2, 3.53, 23.385], [9.915, 6.93, 17.967], [6.701, 3.537, 23.389], [5.098, 3.665, 19.581], [4.954, 9.928, 23.806], [3.236, 2.548, 19.613], [10.198, 7.53, 21.788], [3.126, 7.921, 19.68], [6.659, 9.184, 18.083], [3.645, 5.481, 14.367], [4.917, 10.398, 18.385], [6.844, 2.628, 19.597], [6.704, 10.257, 21.992], [8.457, 9.934, 23.803], [10.297, 2.7, 19.766], [3.204, 5.001, 21.994], [1.339, 6.419, 20.0], [6.635, 7.758, 19.662], [10.201, 10.256, 21.982], [4.921, 8.92, 19.833], [3.199, 2.28, 21.798], [6.82, 2.006, 14.97], [4.954, 0.871, 22.283], [10.204, 8.783, 23.372], [1.452, 0.868, 22.271], [10.193, 2.284, 21.792], [2.959, 9.592, 18.331], [8.556, 3.814, 19.863], [8.518, 6.412, 20.107], [8.452, 2.242, 23.755], [4.954, 6.119, 22.282], [4.792, 1.134, 20.077], [3.206, 8.782, 23.376], [6.714, 7.535, 21.797], [3.208, 7.528, 21.793], [3.206, 10.253, 21.985], [4.948, 4.68, 23.814], [4.944, 6.402, 20.167], [6.7, 6.262, 18.247], [1.454, 7.486, 23.741], [5.405, 7.507, 15.372], [10.434, 2.576, 16.374], [8.28, 10.396, 18.468], [8.464, 7.491, 23.754], [6.703, 5.007, 22.0], [3.358, 0.448, 13.938], [8.452, 0.875, 22.277], [1.453, 6.114, 22.275], [4.732, 5.32, 18.37], [4.947, 2.237, 23.759], [0.353, 1.718, 18.131], [4.959, 7.487, 23.752], [8.453, 4.685, 23.81], [10.203, 5.001, 21.989], [1.387, 8.907, 20.159], [6.709, 8.784, 23.382], [10.2, 3.531, 23.381], [1.455, 9.928, 23.796], [8.329, 8.943, 19.956], [1.187, 3.965, 15.224], [1.33, 10.355, 18.861], [6.907, 0.44, 13.011], [10.429, 4.224, 17.955], [1.26, 6.739, 15.577], [5.333, 5.762, 15.119], [3.329, 1.25, 15.745], [1.861, 5.449, 14.499], [4.695, 10.396, 16.13], [10.24, 5.264, 11.699], [7.47, 3.63, 17.716], [10.201, 9.592, 18.403], [9.134, 5.461, 13.169], [6.762, 3.464, 16.024], [3.544, 1.53, 17.699], [8.988, 3.632, 15.33], [3.317, 6.7, 18.114], [8.545, 1.218, 20.023], [1.511, 1.383, 15.786], [10.093, 7.406, 16.179], [2.992, 4.131, 18.242], [1.503, 5.031, 18.816]]}, "structure_after_r2SCAN": {"cell_angstrom": [10.5, 10.5, 29.0], "elements": "Si O Si O O O O O O Si O O O O Si Si O Si O Si O O O O Si O Si Si O O Si O O Si Si Si O O O Si O Si O O O Si Si Si Si O O O O O O O O O O O Si Si O O Si O O Si O O O O O O O Hf Hf O O Hf O O O Hf O O Hf O Hf O O Hf O Hf O O Hf Hf O O Hf O O Hf O O O O Hf Hf Hf O O O O O Hf O Hf O O O O O O O O Hf Hf O O O Hf Hf Hf O O O O O O Hf Hf O O O Ga O O O Ga W W O Ga O O O Ga O O O O O Ga O Ga", "tags": "00010100001101010001111001111001111101100101001000011001000111011110001111212111112121212121211111221211212122221112212222211211122122121222122211111111111111111111111", "positions_angstrom": [[9.522, 5.212, 6.409], [1.116, 10.161, 7.619], [8.882, 2.516, 6.402], [2.555, 9.704, 11.701], [2.77, 6.05, 5.576], [8.327, 2.778, 12.572], [8.828, 3.955, 5.625], [6.67, 3.954, 8.975], [2.35, 8.626, 5.694], [1.227, 9.735, 6.03], [8.188, 9.378, 15.03], [4.451, 2.84, 14.77], [7.623, 1.512, 6.135], [4.126, 8.333, 9.992], [9.323, 7.994, 6.348], [3.466, 4.401, 9.133], [2.025, 3.406, 5.314], [4.542, 7.228, 8.859], [2.175, 1.933, 7.365], [2.731, 9.204, 10.147], [8.893, 1.17, 10.437], [0.941, 1.804, 9.648], [2.512, 1.919, 11.777], [5.944, 7.46, 8.041], [6.15, 8.318, 6.661], [4.763, 0.521, 11.542], [9.082, 5.236, 14.39], [10.387, 7.886, 9.443], [2.857, 0.094, 9.296], [8.635, 5.38, 7.776], [1.447, 2.0, 5.907], [6.978, 9.891, 10.538], [6.625, 2.286, 10.768], [9.554, 10.252, 14.95], [8.232, 2.542, 10.996], [1.522, 2.808, 10.823], [1.71, 0.561, 5.186], [4.32, 3.075, 9.487], [5.793, 8.877, 12.777], [3.375, 7.465, 6.145], [9.518, 6.581, 5.566], [8.022, 1.592, 13.605], [7.717, 8.217, 6.241], [4.342, 5.736, 9.47], [3.365, 7.484, 7.77], [2.111, 4.739, 6.29], [3.288, 0.562, 12.228], [8.258, 4.146, 8.752], [6.875, 0.624, 7.301], [3.033, 4.495, 7.586], [9.944, 7.774, 7.855], [10.757, 9.192, 14.992], [0.39, 3.52, 11.689], [5.924, 9.937, 6.753], [8.842, 2.826, 8.0], [9.439, 9.1, 10.009], [4.935, 7.755, 5.689], [0.576, 4.932, 6.788], [10.242, 9.147, 5.66], [1.435, 8.34, 9.711], [8.367, 10.27, 9.768], [5.848, 2.657, 9.406], [5.98, 1.523, 8.293], [10.201, 6.472, 10.194], [6.101, 10.177, 11.864], [8.772, 3.933, 10.284], [9.417, 0.731, 13.649], [1.67, 0.915, 8.517], [10.326, 1.927, 6.03], [8.086, 10.448, 8.146], [2.192, 4.128, 10.085], [9.436, 6.257, 15.641], [7.346, 1.668, 17.844], [1.795, 5.788, 12.454], [2.131, 5.139, 23.425], [6.297, 9.283, 14.666], [9.136, 6.584, 21.895], [9.67, 0.916, 16.101], [2.136, 4.109, 19.774], [9.185, 5.756, 17.949], [7.449, 5.014, 14.361], [2.257, 1.632, 19.63], [7.379, 2.748, 21.419], [10.864, 8.354, 19.346], [2.124, 2.696, 23.363], [5.8, 4.737, 16.253], [3.88, 3.991, 23.002], [10.659, 7.28, 17.581], [7.381, 3.998, 23.006], [5.76, 4.143, 19.221], [5.634, 10.39, 23.422], [3.924, 3.015, 19.234], [10.878, 7.991, 21.404], [3.876, 8.338, 19.31], [7.43, 9.673, 17.71], [4.256, 5.592, 13.896], [5.691, 10.85, 18.052], [7.489, 3.062, 19.264], [7.384, 10.718, 21.609], [9.137, 10.396, 23.42], [10.867, 3.229, 19.446], [3.884, 5.462, 21.61], [2.017, 6.832, 19.637], [7.385, 8.235, 19.26], [10.88, 10.717, 21.598], [5.666, 9.378, 19.474], [3.879, 2.741, 21.414], [7.312, 2.093, 14.939], [5.634, 1.333, 21.9], [10.884, 9.245, 22.988], [2.132, 1.33, 21.887], [10.872, 2.745, 21.408], [3.719, 9.986, 17.974], [9.17, 4.321, 19.532], [9.208, 6.89, 19.699], [9.132, 2.703, 23.371], [5.634, 6.581, 21.898], [5.544, 1.617, 19.721], [3.885, 9.244, 22.992], [7.394, 7.996, 21.413], [3.887, 7.99, 21.409], [3.886, 10.714, 21.601], [5.628, 5.142, 23.43], [5.608, 6.88, 19.77], [7.366, 6.703, 17.864], [2.133, 7.948, 23.358], [5.831, 7.559, 15.327], [10.929, 2.865, 16.117], [9.128, 10.931, 18.112], [9.143, 7.952, 23.37], [7.383, 5.469, 21.616], [3.482, 0.518, 13.862], [9.132, 1.337, 21.893], [2.133, 6.576, 21.891], [5.408, 5.769, 17.991], [5.627, 2.699, 23.376], [0.254, 2.015, 17.905], [5.639, 7.949, 23.368], [9.133, 5.146, 23.427], [10.882, 5.463, 21.606], [2.116, 9.302, 19.858], [7.389, 9.246, 22.998], [10.879, 3.992, 22.998], [2.135, 10.39, 23.413], [9.094, 9.417, 19.539], [1.758, 4.152, 14.867], [2.096, 10.663, 18.552], [6.92, 0.518, 13.029], [11.11, 4.577, 17.585], [1.877, 6.9, 15.084], [5.849, 5.87, 14.796], [3.863, 1.446, 15.508], [2.461, 5.562, 14.061], [5.274, 10.632, 15.833], [10.574, 5.324, 11.548], [8.152, 4.047, 17.372], [11.004, 9.954, 17.998], [9.636, 5.809, 13.029], [7.267, 3.635, 15.834], [4.308, 1.939, 17.375], [9.576, 3.774, 14.964], [3.951, 7.105, 17.752], [9.112, 1.681, 19.781], [2.078, 1.689, 15.856], [10.76, 7.587, 15.764], [3.654, 4.559, 17.871], [2.17, 5.464, 18.428]]}, "run_times": ["melt and quench of 2 cells with the learned potential PET-MAD, 64 runs (167 atoms): 2,090 to 6,713 s each on 4 vCPUs (AMD EPYC, Intel Xeon).", "r²SCAN relaxation, 127 runs (167 atoms): 114 to 1,337 s each on 16 vCPUs (AMD EPYC, Intel Xeon).", "HSE06 single point, 4 runs (167 atoms): 432 to 1,443 s each on 16 vCPUs (AMD EPYC, Intel Xeon)."]}